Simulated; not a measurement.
{"formula": "YBiO3", "space_group": "Pnma", "property": "Seebeck coefficient against doping and temperature", "of": {"carriers": "holes"}, "method": {"name": "Boltzmann equation at a constant relaxation time, on r²SCAN's bands with spin–orbit coupling", "program": "The DFT code and BoltzTraP2 26.3.1", "known_error": "In our only tests with gaps over 1 eV in r²SCAN, on three oxides and TiCoSb, whose gaps reach 2.2 eV, it fell short of all 14 measured coefficients, typically by a third. Our checks add no k-points between the lines that a note describes, so a value can occasionally be off by several times what they show, above all where many bands cross near an edge, as in a supercell."}, "notes": ["Each mass is that of one parabolic band with as many holes and the same conductivity or Seebeck coefficient.", "The values without an axis are for grains of all orientations side by side.", "While one sign of carrier conducts, the coefficient depends on how the relaxation time changes with energy, and not on its length. The second set of values has scattering in proportion to the density of states, which in doped crystals missed measurements by more, nearly always falling short, and sometimes had the wrong sign.", "The highest power factor is sought among the dopings of 10¹⁷ to 10²¹ per cm³ that give the coefficient the carriers' own sign, and leave the Fermi level within 0.5 eV of the gap.", "Doping only moves the Fermi level in the static crystal's bands, which is crude at 10²¹ per cm³. Phonon drag and polarons are left out, and whether the crystal can be so doped or so heated isn't calculated.", "The remaining notes are on the crystal's structure and ground state.", "With spin–orbit coupling a gap in r²SCAN is usually too narrow, so it needn't be nearer the real one than the gap without."], "values": {"net_doping_per_cm3": [1e+18, 1e+19, 1e+20, 1e+21], "seebeck_coefficient_microvolt_per_K": {"300 K": [551, 355, 171, 56], "600 K": [651, 453, 261, 107], "900 K": [713, 515, 320, 146]}, "seebeck_coefficient_with_scattering_by_density_of_states_microvolt_per_K": {"300 K": [499, 303, 123, 15], "600 K": [586, 388, 196, 40], "900 K": [640, 442, 246, 72]}, "seebeck_coefficient_by_axis_microvolt_per_K": {"a": {"300 K": [552, 355, 172, 73], "600 K": [667, 469, 279, 135], "900 K": [740, 542, 347, 174]}, "b": {"300 K": [558, 361, 177, 54], "600 K": [655, 457, 264, 100], "900 K": [710, 512, 316, 137]}, "c": {"300 K": [547, 350, 165, 40], "600 K": [635, 437, 243, 80], "900 K": [687, 489, 293, 115]}}, "conductivity_over_relaxation_time_1e18_per_ohm_m_s": {"300 K": [0.017, 0.17, 1.7, 13], "600 K": [0.015, 0.15, 1.5, 12], "900 K": [0.013, 0.13, 1.3, 11]}, "conductivity_over_relaxation_time_by_axis_1e18_per_ohm_m_s": {"a": {"300 K": [0.017, 0.17, 1.6, 15], "600 K": [0.016, 0.16, 1.5, 15], "900 K": [0.015, 0.15, 1.4, 14]}, "b": {"300 K": [0.013, 0.13, 1.2, 11], "600 K": [0.012, 0.12, 1.1, 9.6], "900 K": [0.0099, 0.098, 0.97, 8.1]}, "c": {"300 K": [0.023, 0.23, 2.2, 14], "600 K": [0.019, 0.19, 1.8, 12], "900 K": [0.014, 0.14, 1.4, 10]}}, "fermi_level_below_the_valence_band_top_eV": {"300 K": [-0.1, -0.04, 0.03, 0.19], "600 K": [-0.26, -0.14, -0.01, 0.17], "900 K": [-0.45, -0.27, -0.09, 0.13]}, "conductivity_mass_in_electron_masses": {"300 K": [1.6, 1.6, 1.7, 2.1], "600 K": [1.8, 1.8, 1.9, 2.3], "900 K": [2.2, 2.2, 2.2, 2.6]}, "seebeck_mass_in_electron_masses": {"300 K": [1.6, 1.6, 1.6, 1.9], "600 K": [1.7, 1.7, 1.7, 2.0], "900 K": [1.8, 1.8, 1.8, 2.0]}, "highest_power_factor_over_relaxation_time_1e10_W_per_m_K2_s": {"300 K": 5.1, "600 K": 14, "900 K": 23}, "doping_at_that_power_factor_per_cm3": {"300 K": 2e+20, "600 K": 7e+20, "900 K": 9e+20}, "seebeck_coefficient_at_that_power_factor_microvolt_per_K": {"300 K": 137, "600 K": 129, "900 K": 156}, "gap_of_these_bands_eV": 2.95}, "structure": {"cell": {"a": 6.233, "b": 8.395, "c": 5.755}, "sites": [["Y", "4a", 0, 0, 0], ["Bi", "4c", 0.0302, 0.25, 0.4875], ["O", "4c", 0.4486, 0.25, 0.6484], ["O", "8d", 0.1798, 0.567, 0.6638]], "relaxed_in": "r²SCAN", "starting_structure": "a calculated one from the Alexandria database"}, "ground_state": {"method": "r²SCAN", "program": "dft", "energy_above_hull_meV_per_atom": 53, "magnetic_order": "none"}, "notes_on_the_results": {"notes": ["The bands have a gap of 2.95 eV, against a gap of 3.35 eV without spin–orbit coupling.", "Within 0.3 eV of their top, the valence bands have maxima at Γ (one valley).", "The sums count the calculated bands' states within 1.2 eV of the band edges, with BoltzTraP2's limit on the Fermi function's argument (fd._FD_XMAX) set to 60. For the second set, our script finds the mean squared velocity at each energy in bins of 0.005 meV, on up to eight randomly shifted k-meshes.", "BoltzTraP2 interpolated the bands from 341 k-points that symmetry leaves distinct, and misses further points near the edges by about 1 meV. The crystal's lattice planes lie up to 8.4 Å apart, so each k-point near a band edge was put on a line of 16 across the zone, at right angles to those planes. As a check, the sums were repeated with lines of half as many, and with a Fourier series that is smoother from one line to the next, each time with other random shifts. That changes the given tables of Seebeck coefficients and conductivities by 4% or less, with a coefficient's size taken as at least 86 μV/K and at most 500.", "The remaining notes are on the crystal's structure and ground state.", "Without spin–orbit coupling, a wide gap in r²SCAN of an oxide of Bi is typically within about 10% of the measured edge of absorption."]}, "run_times": {"this_property": ["r²SCAN+SOC single point with band energies, 3 runs (20 atoms, 36 k-points): from 9 s (bands at 4 k-points) to 42 s (bands at 135 k-points) on 16 vCPUs, summing to 83 s.", "r²SCAN+SOC single point with band energies (20 atoms, 36 k-points, bands at 208 k-points): 3.4 min on 16 vCPUs (Intel Xeon).", "BoltzTraP2, band interpolation and Boltzmann transport, 3 runs (20 atoms, 8 bands): from 9 s (341 irreducible k-points) to 12 s (189 irreducible k-points) on 4 vCPUs (AMD EPYC), summing to 33 s.", "BoltzTraP2, band interpolation and search for valleys (20 atoms, 8 bands, 139 irreducible k-points): 3 s on 4 vCPUs (AMD EPYC).", "Together these used 79 vCPU-minutes."]}}